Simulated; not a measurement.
{"formula": "Ca2Rh2Sn", "space_group": "P4/mbm", "property": "electric field gradients and quadrupole couplings", "method": {"name": "r²SCAN", "program": "dft", "known_error": "In our tests on 74 crystals, 83 quadrupole couplings of various elements lay typically 10% from the measured ones, and within 25% four times in five, though small ones can be far off."}, "notes": ["The gradients are for atoms at rest. Vzz is the tensor's principal value of largest size. A coupling is the size of eQVzz/h, for the isotope's tabulated quadrupole moment Q (Stone, IAEA, INDC(NDS)-0833, 2021).", "Spin–orbit coupling is left out, which can move the gradients at and beside Sn. In our tests it moved some heavy elements' by next to nothing, and Bi's in Bi₂Se₃ by over half."], "caution": "Some of these results are doubtful; see the notes after them.", "structure": {"cell": {"a": 6.868, "c": 4.56}, "sites": [["Ca", "4g", 0.1735, 0.6735, 0], ["Rh", "4h", 0.366, 0.866, 0.5], ["Sn", "2b", 0, 0, 0.5]], "relaxed_in": "r²SCAN", "starting_structure": "a calculated one from the Open Quantum Materials Database"}, "values": {"sites": {"Ca": {"Vzz_1e21_V_per_m2": -3.65, "asymmetry": 0.22, "Vzz_axis": "along c", "isotope": "43Ca", "quadrupole_coupling_size_MHz": 3.6, "highest_NQR_line_MHz": 0.768}, "Rh": {"Vzz_1e21_V_per_m2": -2.53, "asymmetry": 0.07}, "Sn": {"Vzz_1e21_V_per_m2": 8.57, "asymmetry": 0.0}}}, "ground_state": {"method": "r²SCAN", "program": "dft", "energy_above_hull_meV_per_atom": 85, "magnetic_order": "none"}, "notes_on_the_results": {"notes": ["At Rh and Sn, a coarser mesh of k-points may change the gradient by up to a quarter, or by 0.04 × 10²¹ V/m² where it is small.", "The remaining notes are on the crystal's structure and ground state.", "Another structure of this formula, one from OQMD in space group C2/c, lies 81 meV per atom below the crystal."]}, "run_times": {"this_property": ["r²SCAN single point with electric field gradients, 2 runs (10 atoms): 11 s (882 k-points) and 17 s (1,800 k-points) on 16 vCPUs (Intel Xeon)."]}}